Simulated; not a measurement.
{"formula": "VNi6Pt", "space_group": "P-6m2", "property": "electric field gradients and quadrupole couplings", "method": {"name": "r²SCAN", "program": "our DFT code", "known_error": "These runs use our DFT code's usual PAW data, as the ground state did."}, "notes": ["The gradients are for atoms at rest. Vzz is the tensor's principal value of largest size. A coupling is the size of eQVzz/h, for the isotope's tabulated quadrupole moment Q (Stone, IAEA, INDC(NDS)-0833, 2021). A site's number counts its element's sites in the structure's order.", "Spin–orbit coupling is left out, which can move the gradients at and beside Pt. In our tests it moved some heavy elements' by next to nothing, and Bi's in Bi₂Se₃ by over half.", "We haven't compared a gradient at Pt with measurement, so the known error doesn't cover it.", "The gradients are those of the magnetic state, whose order, uneven filling of the orbitals or slight distortion can give a site a gradient or an asymmetry that the structure's symmetry forbids. Where it makes a site's atoms differ, the largest is given. An NQR line leaves out the hyperfine field of that order, which would split it.", "The remaining notes are on the crystal's structure and ground state.", "r²SCAN can give a metal moments that are too large, or that the real one lacks, and can choose the wrong order."], "caution": "Some of these results are doubtful; see the notes after them.", "values": {"sites": {"V": {"Vzz_1e21_V_per_m2": -1.27, "asymmetry": 0.0, "isotope": "51V", "quadrupole_coupling_size_MHz": 1.59, "highest_NQR_line_MHz": 0.341}, "Ni1": {"Vzz_1e21_V_per_m2": 3.2, "asymmetry": 0.59, "isotope": "61Ni", "quadrupole_coupling_size_MHz": 12.5, "highest_NQR_line_MHz": 6.62}, "Ni2": {"Vzz_1e21_V_per_m2": -2.13, "asymmetry": 0.14, "isotope": "61Ni", "quadrupole_coupling_size_MHz": 8.35, "highest_NQR_line_MHz": 4.19}, "Pt": {"Vzz_1e21_V_per_m2": 2.36, "asymmetry": 0.0, "Vzz_axis": "along c"}}}, "structure": {"cell": {"a": 5.053, "c": 4.107}, "sites": [["V", "1a", 0, 0, 0], ["Ni", "3j", 0.5036, 0.4964, 0], ["Ni", "3k", 0.8329, 0.1671, 0.5], ["Pt", "1d", "1/3", "2/3", 0.5]], "relaxed_in": "r²SCAN", "starting_structure": "a calculated one from the Alexandria database"}, "ground_state": {"method": "r²SCAN", "program": "our DFT code", "energy_above_hull_meV_per_atom": 112, "magnetic_order": "ferrimagnetic"}, "notes_on_the_results": {"notes": ["At Pt, a coarser mesh of k-points changes the gradient by 6%.", "By Löwdin's projections in our DFT code, Pt's d orbitals hold 9.02 electrons, and dxy + dx²−y² − (dxz + dyz)/2 − dz² is +0.01, with z along the axis of Vzz. These counts move charge from anions to cations, so they compare only between sites with like neighbours, and to about 0.03 electron. A positive imbalance makes Vzz more positive, but uneven p orbitals, which aren't counted, often outweigh it.", "The gradient at Pt is what is left of large parts that cancel.", "The gradient at Ni1 and Ni2 is less sure than the known error says. In our repeats of gradients over 0.3 × 10²¹ V/m² that passed our other checks, our DFT code's and VASP's sizes differed by over a quarter at 17 of 48 sites of Ni, against 4% of the sites of most other elements.", "At V, Ni1 and Ni2, a coarser mesh of k-points may change the gradient by up to a quarter, or by 0.04 × 10²¹ V/m² where it is small."]}, "run_times": {"this_property": ["Our DFT code, r²SCAN single point with electric field gradients (8 atoms, 5,120 k-points, spin-polarised): 54 s on 16 vCPUs (Intel Xeon).", "Our DFT code, r²SCAN single point with electric field gradients on a coarser k-mesh as a check (8 atoms, 2,704 k-points, spin-polarised): 2.1 min on 4 vCPUs (Intel Xeon).", "Our DFT code, r²SCAN single point (8 atoms, 12×12×12 k-mesh, spin-polarised): 2.0 min on 4 vCPUs (AMD EPYC).", "Together these used 31 vCPU-minutes."]}}